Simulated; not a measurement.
{"formula": "AcCuUS5", "space_group": "C2/c", "property": "orbital make-up of the electronic states", "method": {"name": "r²SCAN+rVV10, with Löwdin's projections of the states", "program": "our DFT code", "known_error": "In our tests on 61 crystals, our DFT code and VASP agreed within 0.05 eV on a centre and 1 point on a share nine times in ten, but another choice of orbitals often changes a share by 10 to 60% of itself, and typically moves a centre by 0.1 eV, or by 0.3 for an early metal's d and 0.7 for a metal's p."}, "notes": ["Our DFT code projects the states on free atoms' orbitals, made orthogonal by Löwdin's method, and our own script averages over energy, so counts and shares are approximate.", "A shell's centre is the mean energy of the middle 80% of its filled states, over all its element's atoms, and its marks are the means around their 10% and 90% points. Its count includes its share of the bonds, so a formally empty shell has one too.", "In reality the 5f states of U are much changed by spin–orbit coupling and by correlation, which are left out, so their figures are only a rough guide.", "The shares of the highest filled and the lowest empty state are means over any states that are degenerate with them. Those within 0.3 eV can differ, since a flatter band nearby can outweigh that state.", "The rest of the states lies in shells that aren't named, such as most elements' outer s, or in no orbital, as between the atoms. Most metals' empty p shells aren't projected on, so their neighbours' counts and shares take in part of that weight.", "The d shells of Ac and U are wide enough to take in part of the neighbours' states, so their weight in the filled states can be too high.", "The f shell of Ac is empty in the free atom, so its count is mixed in from other states, and its weight in the filled states depends much on the projection.", "The remaining notes are on the crystal's structure and ground state.", "The ground state's two gaps alone don't show whether spin–orbit coupling has inverted the bands.", "r²SCAN+rVV10 puts Cu's and Ag's filled d levels too high, so such a compound's gap is typically 0.6 to 1.1 eV too narrow, and can close.", "With spin–orbit coupling a gap in r²SCAN+rVV10 is usually too narrow, unless the bands are inverted, so it needn't be nearer the real one than the gap without."], "structure": {"cell": {"a": 8.016, "b": 11.236, "c": 9.017, "beta": 107.83}, "sites": [["Cu", "4e", 0, 0.3228, 0.25], ["Ac", "4e", 0, 0.6299, 0.25], ["U", "4a", 0, 0, 0], ["S", "4e", 0, 0.8944, 0.25], ["S", "8f", 0.1233, 0.196, 0.118], ["S", "8f", 0.1811, 0.4281, 0.4554]], "relaxed_in": "r²SCAN+rVV10", "starting_structure": "a calculated one from the Alexandria database"}, "values": {"filled_shells": {"Cu 3d": {"electrons_per_atom": 9.7, "centre_eV": -1.84, "lower_mark_eV": -3.5, "upper_mark_eV": -0.5}, "Ac 6d": {"electrons_per_atom": 1.7, "centre_eV": null, "lower_mark_eV": null, "upper_mark_eV": -1.1}, "Ac 5f": {"electrons_per_atom": 0.4, "centre_eV": -2.69, "lower_mark_eV": -9.1, "upper_mark_eV": -0.6}, "U 6d": {"electrons_per_atom": 2.8, "centre_eV": null, "lower_mark_eV": null, "upper_mark_eV": -1.5}, "U 5f": {"electrons_per_atom": 2.8, "centre_eV": -1.59, "lower_mark_eV": -3.2, "upper_mark_eV": -0.4}, "S 3p": {"electrons_per_atom": 4.4, "centre_eV": -2.61, "lower_mark_eV": -4.2, "upper_mark_eV": -0.8}}, "shares_within_0.3_eV_of_the_valence_band_top_percent": {"S 3p": 47, "Cu 3d": 33, "U 5f": 11, "U 6d": 3, "Ac 6d": 2, "Ac 5f": 1, "the rest": 4}, "shares_within_0.3_eV_of_the_conduction_band_bottom_percent": {"U 5f": 93, "S 3p": 4, "Ac 6d": 1, "the rest": 1}, "shares_of_the_highest_filled_state_percent": {"S 3p": 51, "Cu 3d": 28, "U 5f": 12, "U 6d": 2, "Ac 6d": 2, "Ac 5f": 2, "the rest": 3}, "shares_of_the_lowest_empty_state_percent": {"U 5f": 96, "Ac 6d": 2, "S 3p": 1, "the rest": 1}}, "ground_state": {"method": "r²SCAN+rVV10", "program": "our DFT code", "energy_above_hull_meV_per_atom": 150, "magnetic_order": "none"}, "notes_on_the_results": {"notes": ["Part of Ac 6d lies far down, among the s bands, which pull its lower mark down to −12.2 eV, and can pull its centre too, which comes out at −4.17 eV, so neither is given as a value.", "Part of U 6d lies far down, among the s bands, which pull its lower mark down to −12.5 eV, and can pull its centre too, which comes out at −5.05 eV, so neither is given as a value.", "Energies are from the valence-band top, and states are counted down to −12 eV, or −17 for Ac 6d, U 6d and S 3p. A shell may have gaps between its marks, so its centre is a mean and needn't be a level. Weight in a distant band can pull a mark far out, and the centre too."]}, "run_times": {"this_property": ["Our DFT code, r²SCAN+rVV10 single point with density of states (16 atoms, 100 k-points, 567-point k-mesh for the density of states): 37 s on 16 vCPUs (AMD EPYC)."]}}